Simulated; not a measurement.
{"material": "amorphous In₆₇Zr₁₇Al₁₆ oxide", "family": "amorphous oxide semiconductors", "design": {"base": "In", "second": "Zr", "second_percent": 17, "third": "Al", "third_percent": 16, "fourth": null, "fourth_percent": 0}, "nominal_atomic_percent": {"Al": 6.19, "In": 25.92, "O": 61.32, "Zr": 6.58}, "method": "One cell of this glass, which learned potentials quenched from the melt and DFT then relaxed. One cell's values scatter about the glass's. Springs kept the hot anions from pairing. So fast a quench leaves more disorder than a real glass has, and the composition may really crystallise or unmix. VASP then calculated the cells in r²SCAN+rVV10 at one k-point, without spin. A cell counts as relaxed if no force is over 0.15 eV/Å. A learned potential proposes how the ions follow a strain or a field, and directions in which it slides are pinned. That can leave one cell's modulus a fifth too high. The moduli are Voigt's averages, an upper bound. Neighbours are counted within 1.32 times the cation's usual distance to its three nearest anions, and their means are over the cations. The mean bond length averages each kind of bond's median. The formation energy is from the elements' crystals and molecules, whose runs had their own cutoff and k-meshes, with no correction. The electrons' responses are plain r²SCAN's. The spectrum is of independent electrons on a finer mesh, with the empty bands raised by HSE06's shift. Tauc's line is fitted where α is 30,000 to 200,000 per cm, and no gap is given where it ends well below the cells' lowest transitions. The index is at 633 nm, from ε∞ in a finite field, with that spectrum's dispersion.", "check_against_measurements": {"summary": "Against measurements on dense films and bulk glasses of oxides and oxynitrides, this method's mean error, and its root-mean-square error in a change, were: density 1% low and 5% (45 cases); Young's modulus 18% low and 21% (29 cases); index 1% high and 3% (34 cases); dielectric constant κ 3% low and 37% (76 cases); Tauc gap 13% low and 23% (31 cases, and 1 with no value). Over amorphous materials of all sorts, they were 1% high and 2% for 50 bond lengths, and 1% high and 13% for 53 coordination numbers. No formation energy or thermal conductivity was compared.", "properties": {"density": {"bar": "met", "least_change_taken_as_resolved": "12%"}, "Young's modulus": {"bar": "missed, with an error in a change of 21% (23% among films), against a bar of 11% and 64% for predicting no change", "least_change_taken_as_resolved": "26%"}, "refractive index": {"bar": "missed, with an error in a change of 4.1% among films, against a bar of 3.5% and 19% for predicting no change", "least_change_taken_as_resolved": "7%"}, "dielectric constant κ": {"bar": "missed, with an error in a change of 37% (45% among films), against a bar of 15% and 90% for predicting no change", "least_change_taken_as_resolved": "57%"}, "mean bond length": {"bar": "missed, with an error in a change of 2.7% among films, against a bar of 2% and 22% for predicting no change", "least_change_taken_as_resolved": "4%"}, "mean coordination number": {"bar": "missed, with an error in a change of 13% (15% among films), against a bar of 10% and 69% for predicting no change", "least_change_taken_as_resolved": "17%"}}}, "atoms_in_the_cell": {"Al": 6, "In": 26, "O": 62, "Zr": 7}, "density_g_per_cm3": 6.094, "youngs_modulus_gpa": 117.958, "mean_coordination": 5.641, "mean_bond_length_angstrom": 2.116, "formation_energy_ev_per_atom": -2.351, "static_dielectric_constant": 15.435, "refractive_index": 2.051, "tauc_gap_ev": 3.037, "bulk_modulus_gpa": 113.481, "shear_modulus_gpa": 44.453, "electronic_dielectric_constant": 4.037, "hse06_gap_between_levels_at_gamma_ev": 2.891, "failures": [], "structure_from_the_learned_potential": {"cubic_cell_side_angstrom": 10.937, "positions_angstrom": {"Al": [[7.884, 9.213, 6.629], [8.201, 8.492, 3.23], [0.691, 5.072, 6.433], [9.272, 2.879, 6.529], [7.814, 2.206, 3.948], [2.002, 8.543, 8.677]], "In": [[2.379, 1.47, 2.368], [5.879, 10.021, 4.279], [10.668, 8.378, 6.08], [4.597, 3.965, 4.622], [6.371, 6.809, 8.9], [10.452, 0.556, 4.719], [3.044, 7.172, 5.56], [10.599, 0.216, 8.048], [5.495, 1.368, 2.196], [5.93, 9.156, 0.428], [0.282, 3.642, 9.042], [6.069, 1.335, 7.017], [8.326, 6.58, 0.51], [9.4, 5.754, 3.917], [4.64, 4.084, 7.913], [5.111, 1.758, 10.25], [2.655, 0.971, 8.858], [4.974, 9.461, 7.794], [6.226, 6.427, 5.713], [0.277, 9.002, 2.835], [8.691, 0.136, 0.767], [6.573, 4.531, 2.147], [2.502, 9.723, 0.771], [7.83, 3.458, 10.008], [1.915, 2.441, 6.07], [9.466, 8.601, 9.334]], "O": [[8.28, 6.258, 5.563], [5.445, 6.213, 1.227], [3.751, 0.821, 0.816], [2.575, 5.456, 0.972], [2.127, 0.474, 6.878], [9.135, 3.397, 8.229], [6.539, 0.19, 0.478], [0.683, 1.598, 9.208], [2.071, 7.144, 9.817], [9.917, 7.877, 4.068], [4.441, 2.659, 6.297], [6.354, 2.672, 8.737], [0.933, 2.937, 2.072], [9.448, 10.568, 9.78], [6.055, 2.93, 0.763], [6.659, 5.154, 7.351], [4.795, 5.489, 9.43], [6.15, 2.946, 3.562], [7.655, 9.046, 4.865], [0.714, 9.809, 4.809], [2.367, 9.951, 9.684], [4.089, 0.28, 3.462], [1.646, 3.931, 7.47], [4.756, 10.628, 5.953], [6.999, 10.486, 7.46], [10.627, 1.772, 6.441], [0.376, 9.002, 8.116], [7.505, 8.175, 10.355], [5.11, 7.933, 4.817], [10.843, 4.437, 10.884], [1.68, 1.238, 4.377], [1.498, 4.247, 4.923], [4.202, 5.463, 6.19], [5.75, 5.592, 3.779], [7.841, 2.214, 5.761], [8.928, 7.855, 7.464], [2.93, 8.751, 4.062], [8.059, 5.675, 9.443], [9.506, 10.213, 6.422], [1.017, 6.737, 5.89], [3.452, 3.256, 3.004], [3.544, 2.827, 9.29], [6.396, 8.017, 7.194], [4.706, 0.391, 8.673], [3.128, 6.132, 3.591], [8.12, 6.816, 2.546], [1.309, 7.965, 1.438], [6.374, 8.79, 2.534], [8.54, 3.888, 3.287], [9.955, 4.414, 5.911], [10.111, 7.36, 10.78], [9.485, 1.642, 3.296], [9.055, 2.13, 0.376], [4.903, 8.23, 9.67], [10.751, 5.63, 8.027], [4.033, 8.378, 1.182], [7.05, 0.616, 3.413], [10.915, 5.376, 2.395], [9.18, 9.588, 2.145], [8.244, 4.553, 0.841], [1.178, 10.73, 1.942], [3.086, 8.511, 7.261]], "Zr": [[2.848, 10.509, 5.013], [4.658, 7.313, 2.94], [3.898, 6.548, 10.807], [8.822, 5.615, 7.436], [1.92, 4.625, 2.956], [0.777, 6.302, 0.356], [9.947, 3.359, 1.738]]}}, "structure_relaxed_by_dft": {"cubic_cell_side_angstrom": 10.919, "positions_angstrom": {"Al": [[7.871, 9.204, 6.623], [8.197, 8.475, 3.227], [0.703, 5.056, 6.417], [9.268, 2.871, 6.519], [7.801, 2.212, 3.942], [1.994, 8.518, 8.65]], "In": [[2.363, 1.455, 2.361], [5.881, 10.016, 4.269], [10.643, 8.359, 6.076], [4.576, 3.977, 4.611], [6.359, 6.806, 8.881], [10.44, 0.554, 4.708], [3.028, 7.153, 5.531], [10.602, 0.213, 8.03], [5.458, 1.39, 2.211], [5.907, 9.164, 0.416], [0.302, 3.63, 9.03], [6.055, 1.336, 7.003], [8.285, 6.575, 0.52], [9.396, 5.735, 3.919], [4.632, 4.078, 7.904], [5.123, 1.748, 10.236], [2.655, 0.964, 8.872], [4.955, 9.447, 7.781], [6.218, 6.429, 5.707], [0.301, 8.968, 2.846], [8.675, 0.138, 0.781], [6.564, 4.527, 2.154], [2.495, 9.703, 0.768], [7.833, 3.467, 9.977], [1.956, 2.43, 6.067], [9.438, 8.601, 9.328]], "O": [[8.269, 6.236, 5.557], [5.457, 6.21, 1.214], [3.721, 0.803, 0.794], [2.562, 5.436, 0.963], [2.109, 0.456, 6.887], [9.135, 3.39, 8.218], [6.521, 0.211, 0.477], [0.687, 1.591, 9.205], [2.063, 7.114, 9.779], [9.905, 7.859, 4.069], [4.423, 2.652, 6.281], [6.351, 2.669, 8.72], [0.938, 2.931, 2.059], [9.43, 10.572, 9.764], [6.014, 2.939, 0.784], [6.645, 5.144, 7.343], [4.789, 5.487, 9.411], [6.134, 2.949, 3.585], [7.647, 9.027, 4.86], [0.718, 9.786, 4.818], [2.358, 9.918, 9.662], [4.08, 0.262, 3.448], [1.664, 3.926, 7.462], [4.74, 10.616, 5.942], [6.993, 10.482, 7.45], [10.626, 1.773, 6.425], [0.367, 8.976, 8.105], [7.485, 8.177, 10.342], [5.095, 7.938, 4.81], [10.811, 4.422, 10.864], [1.689, 1.226, 4.375], [1.515, 4.231, 4.913], [4.192, 5.46, 6.19], [5.741, 5.601, 3.771], [7.833, 2.212, 5.757], [8.901, 7.84, 7.46], [2.894, 8.723, 4.014], [8.052, 5.674, 9.423], [9.487, 10.201, 6.412], [1.008, 6.719, 5.868], [3.453, 3.244, 2.987], [3.547, 2.827, 9.285], [6.386, 8.019, 7.176], [4.699, 0.39, 8.662], [3.144, 6.103, 3.583], [8.11, 6.799, 2.557], [1.308, 7.935, 1.425], [6.368, 8.776, 2.521], [8.52, 3.875, 3.284], [9.951, 4.407, 5.899], [10.076, 7.352, 10.775], [9.473, 1.639, 3.281], [9.02, 2.128, 0.375], [4.883, 8.222, 9.643], [10.75, 5.621, 8.018], [4.025, 8.356, 1.172], [7.041, 0.626, 3.397], [10.893, 5.358, 2.39], [9.176, 9.568, 2.148], [8.226, 4.546, 0.845], [1.151, 10.704, 1.935], [3.068, 8.498, 7.226]], "Zr": [[2.836, 10.473, 5.01], [4.658, 7.32, 2.931], [3.889, 6.532, 10.792], [8.82, 5.619, 7.436], [1.915, 4.616, 2.934], [0.763, 6.287, 0.328], [9.922, 3.342, 1.736]]}}, "run_times": ["melt and quench on the learned potential PET-MAD-S 1.6 (with VASP's single points, to correct its pressure), 6 runs (98 to 101 atoms): 1,844 to 7,217 s each on 16 vCPUs (AMD EPYC, Intel Xeon).", "r²SCAN+rVV10 relaxation in VASP, 6 runs (98 to 101 atoms): 580 to 5,537 s each on 16 vCPUs (AMD EPYC, Intel Xeon).", "r²SCAN response to a field in VASP, 3 runs (98 to 101 atoms): 1,491 to 2,687 s each on 16 vCPUs (AMD EPYC, Intel Xeon).", "r²SCAN+rVV10 force constants in VASP, 3 runs (98 to 101 atoms): 849 to 1,146 s each on 16 vCPUs (AMD EPYC, Intel Xeon).", "r²SCAN+rVV10 elastic constants in VASP, 5 runs (98 to 101 atoms): 1,099 to 2,097 s each on 16 vCPUs (AMD EPYC, Intel Xeon).", "HSE06 levels in VASP, 3 runs (98 to 101 atoms): 183 to 305 s each on 16 vCPUs (AMD EPYC, Intel Xeon).", "r²SCAN optical spectrum in VASP, 3 runs (98 to 101 atoms): 2,051 to 2,225 s each on 16 vCPUs (AMD EPYC)."]}